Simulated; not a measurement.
{"formula": "LaPd2Zn4", "space_group": "P4_2/mnm", "property": "electric field gradients and quadrupole couplings", "method": {"name": "r²SCAN", "program": "our DFT code", "known_error": "In our tests on 74 crystals, 83 quadrupole couplings of various elements lay typically 10% from the measured ones, and within 25% four times in five, though small ones can be far off."}, "notes": ["The gradients are for atoms at rest. Vzz is the tensor's principal value of largest size. A coupling is the size of eQVzz/h, for the isotope's tabulated quadrupole moment Q (Stone, IAEA, INDC(NDS)-0833, 2021).", "The gradient at Pd is what is left of large parts that cancel. In our repeats of gradients over 0.3 × 10²¹ V/m² that passed our other checks, our DFT code's and VASP's sizes differed by over a quarter at 3 of 36 sites of Pd and 12 of 55 of Pt."], "caution": "Some of these results are doubtful; see the notes after them.", "values": {"sites": {"La": {"Vzz_1e21_V_per_m2": -8.74, "asymmetry": 0.08, "Vzz_axis": "at right angles to c", "isotope": "139La", "quadrupole_coupling_size_MHz": 43.5, "highest_NQR_line_MHz": 9.32}, "Pd": {"Vzz_1e21_V_per_m2": 15.6, "asymmetry": 0.08, "isotope": "105Pd", "quadrupole_coupling_size_MHz": 250, "highest_NQR_line_MHz": 74.8}, "Zn": {"Vzz_1e21_V_per_m2": 4.8, "asymmetry": 0.2, "isotope": "67Zn", "quadrupole_coupling_size_MHz": 14.2, "highest_NQR_line_MHz": 4.22}}}, "structure": {"cell": {"a": 7.576, "c": 4.254}, "sites": [["La", "2a", 0, 0, 0], ["Pd", "4f", 0.2749, 0.2749, 0], ["Zn", "8i", 0.1462, 0.592, 0]], "relaxed_in": "r²SCAN", "starting_structure": "a calculated one from the Alexandria database"}, "ground_state": {"method": "r²SCAN", "program": "our DFT code", "energy_above_hull_meV_per_atom": 0, "magnetic_order": "none"}, "notes_on_the_results": {"notes": ["Among the atoms of La, Vzz lies along 2 different directions.", "At Pd and Zn, a coarser mesh of k-points may change the gradient by up to a quarter, or by 0.04 × 10²¹ V/m² where it is small."]}, "run_times": {"this_property": ["Our DFT code, r²SCAN single point with electric field gradients (14 atoms, 720 k-points): 12 s on 16 vCPUs (AMD EPYC).", "Our DFT code, r²SCAN single point with electric field gradients (14 atoms, 350 k-points): 30 s on 4 vCPUs (AMD EPYC).", "Together these used 5.2 vCPU-minutes."]}}